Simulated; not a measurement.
{"formula": "CuAu2Zn4", "space_group": "R-3m", "property": "orbital make-up of the electronic states", "method": {"name": "r²SCAN, with Löwdin's projections of the states", "program": "our DFT code", "known_error": "In our tests on 61 crystals, our DFT code and VASP agreed within 0.05 eV on a centre and 1 point on a share nine times in ten, but another choice of orbitals often changes a share by 10 to 60% of itself, and typically moves a centre by 0.1 eV, or by 0.3 for an early metal's d and 0.7 for a metal's p."}, "notes": ["Our DFT code projects the states on free atoms' orbitals, made orthogonal by Löwdin's method, and our own script averages over energy, so counts and shares are approximate.", "A shell's centre is the mean energy of the middle 80% of its filled states, over all its element's atoms, and its marks are the means around their 10% and 90% points. Its count includes its share of the bonds, so a formally empty shell has one too.", "In our tests against measurement (in arXiv:1505.05245 and arXiv:2007.11150), r²SCAN put the d states of Zn and Cd 1.6 to 3.2 eV too high.", "Energies are from the Fermi level, and states are counted down to −12 eV, or −17 for Zn 3d. A shell may have gaps between its marks, so its centre is a mean and needn't be a level. Weight in a distant band can pull a mark far out, and the centre too.", "Densities of states are of both spins, and are converged to about 5%, except beside narrow peaks and in dips. Those at the Fermi level are averaged over about 0.1 eV, so beside a steep edge they take in its tail.", "These states are calculated without spin–orbit coupling, which would split Au 5d."], "caution": "Some of these results are doubtful; see the notes after them.", "values": {"filled_shells": {"Cu 3d": {"electrons_per_atom": 9.8, "centre_eV": -3.2, "lower_mark_eV": -4.4, "upper_mark_eV": -2.6}, "Au 5d": {"electrons_per_atom": 9.8, "centre_eV": -5.43, "lower_mark_eV": -7.5, "upper_mark_eV": -4.1}, "Zn 3d": {"electrons_per_atom": 10.0, "centre_eV": -7.65, "lower_mark_eV": -8.1, "upper_mark_eV": -6.6}}, "states_at_the_fermi_level_per_eV_per_atom": 0.27, "mean_states_per_eV_per_atom_in_ranges_from_the_fermi_level": {"−1.5 to 0 eV": 0.28, "−0.3 to 0 eV": 0.26, "0 to 0.3 eV": 0.26, "0 to 1.5 eV": 0.25}, "shares_at_the_fermi_level_percent": {"Au 5d": 6, "Cu 3d": 4, "Zn 3d": 1, "the rest": 88}, "states_at_the_fermi_level_per_eV_per_atom_of_its_element": {"Cu 3d": 0.084, "Au 5d": 0.056, "Zn 3d": 0.006}}, "structure": {"cell": {"a": 4.304, "c": 20.622}, "sites": [["Cu", "3a", 0, 0, 0], ["Au", "6c", 0, 0, 0.2518], ["Zn", "6c", 0, 0, 0.1269], ["Zn", "6c", 0, 0, 0.3802]], "relaxed_in": "r²SCAN", "starting_structure": "a calculated one from the Alexandria database"}, "ground_state": {"method": "r²SCAN", "program": "our DFT code", "energy_above_hull_meV_per_atom": 11, "magnetic_order": "none"}, "notes_on_the_results": {"notes": ["Within 1.5 eV of the Fermi level the density of states, per eV and atom and averaged over about 0.1 eV, is highest (0.32) at −1.20 eV. Within 1.5 eV of the Fermi level it is lowest (0.22) at the upper end of that range.", "The rest of the states lies in shells that aren't named, such as most elements' outer s, or in no orbital, as between the atoms. At the Fermi level it is so large that the named shells are a poor description. Most metals' empty p shells aren't projected on, so their neighbours' counts and shares take in part of that weight."]}, "run_times": {"this_property": ["Our DFT code, r²SCAN single point with density of states (7 atoms, 10×10×10 k-mesh, 18×18×18 k-mesh for the density of states): 14 s on 16 vCPUs (AMD EPYC)."]}}